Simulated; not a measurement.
{"what": "The passage of one Mo atom through monolayer 1H-MoS₂ with a vacancy of one Mo and all its six S neighbours.", "series": ["Metals through monolayer 1H-MoS₂ with a vacancy of one Mo and all its six S neighbours (the metal changes)", "Mo through openings in monolayer 1H-MoS₂ (the opening changes)"], "method": "Plane-wave PAW DFT in our DFT code, with a smooth cutoff about 450 eV, Gaussian smearing of 0.01 eV, a dipole correction and a search for lower electronic states at each minimum and top. Structures, and every value that names no other method, are from r²SCAN+rVV10 on Γ alone, at its own lattice constant. The values of HSE06+rVV10, rev-vdW-DF2, RPBE are single points at those structures, and not their own minima or saddles. HSE06's rVV10 has our DFT code's own fitted damping. RPBE has no dispersion. Each value under energies includes the change that r²SCAN+rVV10 gave on a Γ-centred 3×3 k-mesh. The periodic cell is neutral, with one guest, and the sheet free-standing, with no substrate, metal film or field. Energies are static, with no zero-point or thermal terms, and with collinear spin and no spin–orbit coupling.", "search": "The learned potential PET-MAD-S 1.6 proposed the structures: it dropped the atom on up to ten spots of each face (or of one, where they're alike) and put it at 16 random places in the sheet, all within 3.8 Å of the defect's middle, and relaxed 1 way through, of which 1 had its minima relaxed in DFT. The minima and tops given here were then relaxed in r²SCAN+rVV10, with every atom free and the cell fixed, the tops by a climbing elastic band. The atom was also dropped into the widest channel in r²SCAN+rVV10 itself. The path is the lowest over all those hops, which may be joined through copies by symmetry. Hops that looked far lower than the highest weren't climbed. No path was tried on which the atom stays behind in place of one of the sheet's, so a lower route may exist.", "lab_check": "The barriers are unchecked, as we found no measured one for a metal's passage through a known opening. Against related measurements, mostly on supported sheets or bulk crystals, r²SCAN+rVV10 missed two of our marks. Taking a top under the free atom's energy plus 0.3 eV as passable, it gave 4 of 5 reported outcomes (3 of them inferred with DFT's help), but not the only one that was blocked, Au at bilayer silica. For K on graphene it gave a binding 46% (0.46 eV) stronger, and a height just over 7% lower, than those on graphite, against marks of 25% and 7%. It met our marks on 6 bond lengths in graphene's holes (1.2% off on average; 4 are EXAFS fits of N-doped carbon powders) and on adatoms' sites and magnetism (5 of 6 right, but not Co's site).", "known_errors": "The search can miss a lower path or minimum. A second one, with other random starts and twice the effort, moved 5 of 58 random cases' barriers by over 0.1 eV: one down by 0.4 eV (53%), and four up by 8 to 14%. Another learned potential led DFT to a barrier over 0.1 eV lower in 2 of 27 (by 4 to 5%), and to such a deeper minimum in 1 of 28 (by 7% of its binding). Cells about twice as large moved 10 barriers by 0.05 eV on average (1.5% of their mean, but 45% of the smallest), and their binding energies by up to 7%, though the cases that depend most on the k-mesh weren't among them. In 4 cases VASP, on the same structures, differed by up to 0.02 eV in the barrier (at most 8%) and up to 0.13 eV in the binding energy (29% of that one).", "definitions": "A minimum counts if the guest has pulled none of the sheet's atoms from its place and lies within 4.6 Å of the defect's axis, or else only where no other was found. A landing is the lowest such one that an atom dropped from that side relaxed into, which can lie within the sheet, or at which the proposed paths stopped at over 2.1 Å from the middle on that side, if the way from there has the same top. A barrier is the path's top over that landing, so it leaves out the energy to get away again afterwards. The binding energy is the free atom's and the empty sheet's, less that of the deepest minimum that counts, which needn't lie on the path. A height is over the sheet's middle plane, as that lies about the atom. The solid metal is bcc Mo.", "empty_sheet": {"cell": "Mo26S48", "unstrained_lattice_constant_A": 3.172, "faces_are_alike": true, "widest_straight_channel_radius_to_the_nuclei_A": 3.09, "cell_moment_muB": {"r²SCAN+rVV10": 6.0, "HSE06+rVV10": 6.0, "rev-vdW-DF2": 6.0, "RPBE": 6.0}, "highest_filled_and_lowest_empty_level_from_the_upper_vacuum_eV": {"r²SCAN+rVV10": [-5.71, -5.42], "HSE06+rVV10": [-6.04, -5.33]}, "about": "This is the lowest form that was found from starts near the plain cut. One whose atoms have hopped to other sites could be lower.", "largest_move_as_the_opening_relaxed_A": 0.31}, "free_atom_moment_muB": {"r²SCAN+rVV10": 6.0, "HSE06+rVV10": 6.0, "rev-vdW-DF2": 6.0, "RPBE": 6.0}, "outcome": "In r²SCAN+rVV10 the opening holds the atom 5.3 eV more tightly than the perfect sheet does, so getting away costs more than passing.", "energies": {"barrier_from_above_eV": {"r²SCAN+rVV10": 0.55, "HSE06+rVV10": 0.31, "rev-vdW-DF2": 0.7, "RPBE": 0.78}, "binding_energy_eV": {"r²SCAN+rVV10": 6.5, "HSE06+rVV10": 5.98, "rev-vdW-DF2": 7.51, "RPBE": 6.59}, "top_over_the_free_atom_eV": {"r²SCAN+rVV10": -5.95, "HSE06+rVV10": -5.67, "rev-vdW-DF2": -6.81, "RPBE": -5.81}, "deepest_minimum_over_the_solid_metal_eV": {"r²SCAN+rVV10": -0.51}, "top_over_the_solid_metal_eV": {"r²SCAN+rVV10": 0.04}, "deepest_minimum_over_an_adatom_on_the_perfect_sheet_eV": {"r²SCAN+rVV10": -5.32, "HSE06+rVV10": -4.77, "rev-vdW-DF2": -5.8, "RPBE": -5.77}, "top_over_an_adatom_on_the_perfect_sheet_eV": {"r²SCAN+rVV10": -4.77, "HSE06+rVV10": -4.46, "rev-vdW-DF2": -5.1, "RPBE": -4.99}}, "agreement": {"barrier_from_above": "The 4 functionals span 0.47 eV (85% of r²SCAN+rVV10's value), and agree on the sign.", "binding_energy": "The 4 functionals span 1.53 eV (24% of r²SCAN+rVV10's value), and agree on the sign.", "top_over_the_free_atom": "The 4 functionals span 1.14 eV (19% of r²SCAN+rVV10's value), and agree on the sign."}, "rates": {"about": "log₁₀ of the passages a second of an atom at the upper landing, by Arrhenius's law with an assumed, and not calculated, attempt frequency of 10¹³ per second. It leaves out getting away on the far side, and the atom's leaving by easier ways.", "at_100_C": {"r²SCAN+rVV10": 5.6, "HSE06+rVV10": 8.8, "rev-vdW-DF2": 3.5, "RPBE": 2.5, "spread_in_decades": 6.3}, "at_400_C": {"r²SCAN+rVV10": 8.9, "HSE06+rVV10": 10.7, "rev-vdW-DF2": 7.8, "RPBE": 7.2, "spread_in_decades": 3.5}}, "landing_from_above": {"height_A": 0.51, "nearest_neighbours_A": {"S": [2.4, 2.4], "Mo": [2.78, 2.78, 2.94, 2.94, 3.17, 3.17]}, "guest_hirshfeld_moment_muB": 0.0, "guest_bader_charge_e": 0.66, "sheet_bonds_opened": ["Mo–S from 2.51 to 3.84 Å", "Mo–S from 2.51 to 3.83 Å"], "largest_move_of_a_sheet_atom_A": 1.27, "cell_moment_muB": {"r²SCAN+rVV10": 0.0, "HSE06+rVV10": 0.0, "rev-vdW-DF2": 0.0, "RPBE": 0.0}, "highest_filled_and_lowest_empty_level_from_the_upper_vacuum_eV": {"r²SCAN+rVV10": [-5.8, -5.31], "HSE06+rVV10": [-6.04, -5.31]}}, "top_of_the_path": {"height_A": -0.41, "nearest_neighbours_A": {"Mo": [2.89, 2.89, 3.01, 3.01, 3.04, 3.04]}, "guest_hirshfeld_moment_muB": 2.38, "guest_bader_charge_e": 0.38, "sheet_bonds_opened": ["Mo–S from 2.51 to 3.06 Å"], "largest_move_of_a_sheet_atom_A": 0.6, "cell_moment_muB": {"r²SCAN+rVV10": 0.0, "HSE06+rVV10": 0.0, "rev-vdW-DF2": 0.0, "RPBE": 0.0}, "highest_filled_and_lowest_empty_level_from_the_upper_vacuum_eV": {"r²SCAN+rVV10": [-5.8, -5.47], "HSE06+rVV10": [-6.03, -5.43]}, "energy_of_bending_the_sheet_alone_eV": 0.83}, "path": {"about": "From above to below, in r²SCAN+rVV10, without the finer mesh. Energies count from the landing from above, and the images' include the smearing's entropy.", "steps": [{"minimum_eV": 0.0, "height_A": 0.51, "nearest_neighbours_A": {"S": [2.4, 2.4], "Mo": [2.78, 2.78, 2.94, 2.94, 3.17, 3.17]}}, {"hop": "climbed", "top_eV": 0.6, "images_height_A": [0.51, 0.51, -0.41, -0.48, -0.51], "images_eV": [0.0, 0.35, 0.6, 0.27, 0.0], "images_cell_moment_muB": [0.0, 0.0, 0.0, 0.0, 0.0]}, {"minimum_eV": 0.0, "height_A": -0.51, "nearest_neighbours_A": {"S": [2.4, 2.4], "Mo": [2.78, 2.78, 2.94, 2.94, 3.17, 3.17]}}], "crosses_this_far_from_the_axis_A": 0.1}, "structures": {"about": "Cartesian positions in Å, from r²SCAN+rVV10, of the guest and of 24 of the sheet's atoms about its way.", "cell": [[14.276, 8.242, 0.0], [-14.276, 8.242, 0.0], [0.0, 0.0, 17.0]], "empty": ["Mo 3.09 -0.19 0.00", "S 4.68 -0.92 1.57", "S 4.68 -0.92 -1.57", "S -2.93 1.67 1.52", "S -2.93 1.67 -1.52", "Mo -1.41 2.75 0.00", "S -1.55 4.52 1.56", "S -1.55 4.52 -1.56", "Mo 1.41 2.75 0.00", "S 2.93 1.67 1.52", "S 2.93 1.67 -1.52", "S 1.55 4.52 1.56", "S 1.55 4.52 -1.56", "Mo -1.73 -2.60 0.00", "S 0.00 -3.36 1.51", "S 0.00 -3.36 -1.51", "Mo 1.73 -2.60 0.00", "S 3.16 -3.60 1.57", "S 3.16 -3.60 -1.57", "S -3.16 -3.60 1.57", "S -3.16 -3.60 -1.57", "S -4.68 -0.92 1.57", "S -4.68 -0.92 -1.56", "Mo -3.09 -0.19 0.00"], "landing_from_above": ["Mo -0.18 -0.10 0.58", "Mo 2.92 -0.13 -0.05", "S 4.58 -0.88 1.51", "S 4.60 -0.91 -1.58", "S -1.86 1.05 1.84", "S -2.93 1.71 -1.45", "Mo -1.30 2.56 0.04", "S -1.58 4.38 1.54", "S -1.54 4.41 -1.55", "Mo 1.34 2.60 -0.05", "S 2.85 1.64 1.53", "S 2.94 1.70 -1.58", "S 1.53 4.40 1.51", "S 1.52 4.44 -1.58", "Mo -1.58 -2.43 0.00", "S -0.02 -2.14 1.84", "S 0.02 -3.39 -1.45", "Mo 1.57 -2.41 0.04", "S 3.00 -3.56 1.54", "S 3.04 -3.54 -1.55", "S -3.03 -3.55 1.53", "S -3.08 -3.55 -1.56", "S -4.58 -0.85 1.53", "S -4.61 -0.90 -1.56", "Mo -2.90 -0.16 0.00"], "top_of_the_path": ["Mo -0.09 0.05 -0.40", "Mo 2.92 -0.10 -0.03", "S 4.59 -0.89 1.52", "S 4.59 -0.88 -1.56", "S -2.93 1.69 1.58", "S -2.41 1.39 -1.64", "Mo -1.34 2.62 0.07", "S -1.54 4.49 1.59", "S -1.54 4.42 -1.50", "Mo 1.39 2.64 0.02", "S 2.94 1.69 1.55", "S 2.89 1.70 -1.57", "S 1.55 4.47 1.56", "S 1.53 4.46 -1.53", "Mo -1.59 -2.52 0.02", "S 0.00 -3.39 1.55", "S -0.03 -3.35 -1.57", "Mo 1.55 -2.48 -0.03", "S 3.06 -3.53 1.52", "S 3.06 -3.54 -1.56", "S -3.09 -3.57 1.56", "S -3.10 -3.56 -1.52", "S -4.66 -0.91 1.59", "S -4.60 -0.88 -1.50", "Mo -2.94 -0.15 0.07"]}, "run_times": ["relaxation with r²SCAN+rVV10 in our DFT code (3 atoms): 6 s on 8 vCPUs (AMD EPYC).", "starting structures, relaxed by the learned potential PET-MAD-S 1.6 (74 atoms): 49 s on 4 vCPUs (AMD EPYC).", "r²SCAN+rVV10 relaxations in our DFT code, with searches for lower electronic states, 25 runs (74 to 75 atoms): 299 to 1,547 s each on 16 vCPUs (AMD EPYC).", "a search for resting places and paths, by the learned potential PET-MAD-S 1.6 (75 atoms): 319 s on 8 vCPUs (AMD EPYC).", "r²SCAN+rVV10 climbing elastic band in our DFT code, with a search for lower electronic states at its top, 4 runs (75 atoms): 450 to 2,235 s each on 16 vCPUs (AMD EPYC).", "single points in our DFT code, with searches for lower electronic states, by r²SCAN+rVV10, rev-vdW-DF2, RPBE, 4 runs (1 to 75 atoms): 29 to 1,692 s each on 16 vCPUs (AMD EPYC, Intel Xeon).", "HSE06+rVV10 single point in our DFT code, started from r²SCAN+rVV10's, with searches for lower electronic states, 4 runs (1 to 75 atoms): 16 to 161 s each on one H200.", "single points in our DFT code, with searches for lower electronic states, by r²SCAN+rVV10 (74 atoms): 502 s on 16 vCPUs (AMD EPYC).", "r²SCAN+rVV10 relaxation of the solid metal in our DFT code (1 atoms): 9 s on 8 vCPUs (AMD EPYC)."]}